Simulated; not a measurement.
{"material": "In(101) on Ta₂Si(101) (CuAl₂ structure)", "family": "metal films on silicides and a germanide", "design": {"metal": "In(101)", "substrate": "Ta2Si(101)"}, "interface": "In(101) on Ta₂Si(101) (CuAl₂ structure)", "metal_structure": "body-centred tetragonal", "model": "A clean film on a clean face, at 0 K. It is strained to a common cell with at least six of its atoms to a layer, and never to a smaller one or a multiple of that, even where the two lattices match, so it usually meets the face at many different sites. The work of adhesion is the work to part them, or twice the metal's surface energy if that is less. The contact angle follows from it by the Young–Dupré equation.", "method": "r²SCAN+rVV10 with PAW at 450 eV, in the DFT code. The learned potential PET-MAD searched for the face's reconstruction and the film's placing, and DFT relaxed the lowest that it found, with the ceramic's lower half held and the film's outer layers rigid. There is no dipole correction. Each material's crystal and surface energy, and an insulator's band edges, were calculated once beforehand, and aren't among this design's timed runs.", "check_against_measurements": {"summary": "No measurement of wetting was found for these crystals, so the values are unchecked. On insulating oxides and halides, the same method's changes were 0.73 J/m² off, against 0.84 for predicting none.", "properties": {}}, "caution": "Some of these results are doubtful; see the notes after them.", "work_of_adhesion_J_per_m2": 1.03, "work_to_part_J_per_m2": 2.46, "work_to_part_before_sides_relax_J_per_m2": 2.83, "work_to_part_by_PET_MAD_J_per_m2": 2.0, "given_back_as_sides_relax_J_per_m2": {"film": 0.21, "ceramic": 0.15}, "contact_angle_degrees": 0, "metal_surface_energy_J_per_m2": 0.52, "ceramic_surface_energy_mean_of_both_faces_J_per_m2": 3.06, "first_layer_above_highest_ceramic_atom_angstrom": 2.05, "first_layer_to_nearest_ceramic_atom": {"In–Ta": {"least_angstrom": 2.8, "mean_angstrom": 2.94, "film_atoms": 8, "film_atoms_near_the_least": 8, "near_means_within_angstrom": 0.35}, "In–Si": {"least_angstrom": 2.68, "mean_angstrom": 3.0, "film_atoms": 8, "film_atoms_near_the_least": 4, "near_means_within_angstrom": 0.35}}, "in_the_top_angstrom_of_a_cell_of_the_bare_face": "1 Si and 2 Ta", "area_angstrom2": 73.4, "film_principal_strains": [0.0137, -0.047], "angle_as_laid_between_film_shortest_in_plane_bond_and_face_shortest_repeat_degrees": 52.3, "k_mesh": [4, 2, 1], "crystals": ["Ta₂Si is indexed in I4/mcm, with a = 6.153 Å, c = 5.041 Å, as DFT relaxed it. It started from the Materials Project's entry mp-2783, which PET-MAD relaxed first."], "structure_relaxed_by_PET_MAD": {"cell_angstrom": [[3.765, 4.867, 0.0], [-7.555, 9.734, 0.0], [0.0, 0.0, 31.784]], "elements": ["Ta", "Ta", "Ta", "Si", "Si", "Si", "Ta", "Ta", "Ta", "Ta", "Ta", "Ta", "Si", "Si", "Si", "Ta", "Ta", "Ta", "Ta", "Ta", "Ta", "Si", "Si", "Si", "Ta", "Ta", "Ta", "Ta", "Ta", "Ta", "Si", "Si", "Si", "Ta", "Ta", "Ta", "Ta", "Ta", "Ta", "Si", "Si", "Si", "Ta", "Ta", "Ta", "Ta", "Ta", "Ta", "Si", "Si", "Si", "Ta", "Ta", "Ta", "In", "In", "In", "In", "In", "In", "In", "In", "In", "In", "In", "In", "In", "In", "In", "In", "In", "In", "In", "In", "In", "In", "In", "In", "In", "In", "In", "In", "In", "In", "In", "In"], "positions_angstrom": [[-0.745, 3.185, 5.583], [-2.009, 8.052, 5.583], [-3.272, 12.919, 5.583], [1.822, 2.457, 5.5], [0.559, 7.324, 5.5], [-4.469, 7.324, 5.5], [-4.404, 9.945, 6.112], [1.888, 5.078, 6.112], [-3.141, 5.078, 6.112], [0.558, 0.839, 7.254], [-0.705, 5.706, 7.254], [-1.968, 10.573, 7.254], [0.638, 3.444, 7.668], [-0.626, 8.31, 7.668], [-5.654, 8.31, 7.668], [-4.429, 12.487, 7.96], [-1.903, 2.754, 7.96], [-3.166, 7.62, 7.96], [-4.438, 9.974, 9.278], [1.854, 5.107, 9.278], [-3.175, 5.107, 9.278], [-0.665, 4.405, 9.57], [-1.928, 9.272, 9.57], [-6.957, 9.272, 9.57], [0.628, 2.134, 9.935], [-0.636, 7.001, 9.935], [-1.899, 11.867, 9.935], [-4.492, 12.488, 11.184], [-1.958, 2.74, 11.192], [-3.22, 7.614, 11.171], [-3.172, 10.221, 11.544], [3.123, 5.356, 11.571], [-1.9, 5.348, 11.558], [0.606, 4.633, 11.911], [-0.656, 9.507, 11.897], [-5.69, 9.521, 11.899], [0.621, 2.148, 13.179], [-0.628, 7.012, 13.137], [-1.902, 11.891, 13.101], [-4.425, 11.194, 13.473], [1.856, 6.301, 13.508], [-3.16, 6.321, 13.456], [-4.352, 13.786, 13.87], [-1.812, 4.053, 13.852], [-3.07, 8.942, 13.822], [0.594, 4.67, 15.177], [-0.639, 9.556, 15.083], [-5.686, 9.586, 15.084], [-5.594, 12.178, 15.534], [0.66, 7.243, 15.484], [-4.376, 7.309, 15.385], [-3.061, 11.458, 15.661], [-0.519, 1.599, 15.709], [-1.832, 6.614, 15.652], [-0.574, 7.286, 18.284], [1.88, 9.063, 17.051], [-0.517, 11.016, 17.9], [0.936, 13.798, 17.022], [-3.179, 13.649, 17.595], [-0.898, 15.773, 18.138], [-3.362, 17.568, 18.212], [-5.642, 15.24, 18.108], [1.84, 12.377, 21.001], [0.088, 9.822, 20.631], [-3.05, 10.696, 20.954], [-1.094, 13.1, 20.126], [-4.104, 13.869, 20.682], [-2.388, 16.393, 20.884], [-6.102, 16.447, 20.861], [-4.356, 18.989, 20.826], [3.448, 11.333, 23.585], [1.566, 8.9, 23.585], [-1.735, 9.508, 23.585], [0.148, 11.942, 23.585], [-3.153, 12.55, 23.585], [-1.27, 14.983, 23.585], [-4.571, 15.592, 23.585], [-2.689, 18.025, 23.585], [-0.315, 8.41, 26.284], [1.568, 10.843, 26.284], [-1.733, 11.451, 26.284], [0.15, 13.885, 26.284], [-3.151, 14.493, 26.284], [-1.268, 16.927, 26.284], [-4.569, 17.535, 26.284], [-6.451, 15.102, 26.284]]}, "structure_relaxed_by_DFT": {"cell_angstrom": [[3.765, 4.867, 0.0], [-7.555, 9.734, 0.0], [0.0, 0.0, 31.784]], "elements": ["Ta", "Ta", "Ta", "Si", "Si", "Si", "Ta", "Ta", "Ta", "Ta", "Ta", "Ta", "Si", "Si", "Si", "Ta", "Ta", "Ta", "Ta", "Ta", "Ta", "Si", "Si", "Si", "Ta", "Ta", "Ta", "Ta", "Ta", "Ta", "Si", "Si", "Si", "Ta", "Ta", "Ta", "Ta", "Ta", "Ta", "Si", "Si", "Si", "Ta", "Ta", "Ta", "Ta", "Ta", "Ta", "Si", "Si", "Si", "Ta", "Ta", "Ta", "In", "In", "In", "In", "In", "In", "In", "In", "In", "In", "In", "In", "In", "In", "In", "In", "In", "In", "In", "In", "In", "In", "In", "In", "In", "In", "In", "In", "In", "In", "In", "In"], "positions_angstrom": [[-0.745, 3.185, 5.583], [-2.009, 8.052, 5.583], [-3.272, 12.919, 5.583], [1.822, 2.457, 5.5], [0.559, 7.324, 5.5], [-4.469, 7.324, 5.5], [-4.404, 9.945, 6.112], [1.888, 5.078, 6.112], [-3.141, 5.078, 6.112], [0.558, 0.839, 7.254], [-0.705, 5.706, 7.254], [-1.968, 10.573, 7.254], [0.638, 3.444, 7.668], [-0.626, 8.31, 7.668], [-5.654, 8.31, 7.668], [-4.429, 12.487, 7.96], [-1.903, 2.754, 7.96], [-3.166, 7.62, 7.96], [-4.438, 9.974, 9.278], [1.854, 5.107, 9.278], [-3.175, 5.107, 9.278], [-0.665, 4.405, 9.57], [-1.928, 9.272, 9.57], [-6.957, 9.272, 9.57], [0.628, 2.134, 9.935], [-0.636, 7.001, 9.935], [-1.899, 11.867, 9.935], [-4.458, 12.498, 11.207], [-1.928, 2.751, 11.209], [-3.188, 7.622, 11.195], [-3.176, 10.225, 11.547], [3.123, 5.36, 11.571], [-1.903, 5.351, 11.555], [0.608, 4.666, 11.881], [-0.657, 9.544, 11.873], [-5.688, 9.555, 11.88], [0.593, 2.149, 13.187], [-0.667, 7.012, 13.146], [-1.932, 11.884, 13.118], [-4.452, 11.214, 13.488], [1.829, 6.317, 13.511], [-3.188, 6.333, 13.473], [-4.399, 13.802, 13.876], [-1.872, 4.055, 13.838], [-3.122, 8.944, 13.823], [0.577, 4.679, 15.141], [-0.655, 9.554, 15.082], [-5.692, 9.597, 15.084], [-5.64, 12.194, 15.536], [0.599, 7.241, 15.492], [-4.433, 7.316, 15.404], [-3.11, 11.523, 15.655], [-0.569, 1.671, 15.696], [-1.886, 6.646, 15.652], [-0.729, 7.293, 18.32], [1.9, 9.05, 16.985], [-0.44, 10.905, 17.854], [0.84, 13.855, 16.956], [-3.399, 13.822, 17.499], [-0.918, 15.852, 18.086], [-3.313, 17.632, 18.208], [-5.785, 15.436, 18.072], [1.702, 12.404, 20.979], [0.096, 9.742, 20.595], [-2.941, 10.814, 20.844], [-1.018, 13.181, 19.772], [-3.914, 13.988, 20.684], [-2.213, 16.513, 20.874], [-6.145, 16.35, 20.906], [-4.397, 18.91, 20.806], [3.398, 11.363, 23.501], [1.516, 8.93, 23.501], [-1.785, 9.538, 23.501], [0.098, 11.971, 23.501], [-3.203, 12.58, 23.501], [-1.32, 15.013, 23.501], [-4.621, 15.622, 23.501], [-2.738, 18.055, 23.501], [-0.364, 8.439, 26.2], [1.518, 10.873, 26.2], [-1.783, 11.481, 26.2], [0.1, 13.915, 26.2], [-3.201, 14.523, 26.2], [-1.318, 16.956, 26.2], [-4.619, 17.565, 26.2], [-6.501, 15.131, 26.2]]}, "work_of_adhesion_is_capped": "The calculated work to part is larger than the metal's own work of cohesion, so the work of adhesion is the latter. The work to part is the interface's, and a margin of under about 0.1 J/m² doesn't settle which would break first.", "notes_on_the_results": {"warnings": ["The first layer's atoms have moved sideways against one another by 0.9 Å in rms, so that layer has turned or rearranged under the rest of the film, and the results are for that structure. In PET-MAD this placing takes 2.00 J/m² to part, against a median of 1.99 for all 16."]}, "run_times": ["search of a film's placings with PET-MAD (86 atoms): 92 s on 16 vCPUs (AMD EPYC).", "r²SCAN+rVV10 relaxation of a slab, 5 runs (32 to 86 atoms): 78 to 982 s each on 16 vCPUs (Intel Xeon)."]}